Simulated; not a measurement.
{"film": "Ru", "face": "Ru(10-11)", "precursor": "Ru(Me-amd)2(CO)2", "co_reactants": ["O2", "H2"], "abbreviations": {"HMe-amd": "N,N'-dimethylacetamidine, C4H10N2", "Me-amd": "N,N'-dimethylacetamidinate, C4H9N2"}, "about": "A calculated cycle of thermal atomic layer deposition (ALD), in growth on one face of the film itself, so it says nothing of nucleation on another material. Its values are calculated, and use a measurement only where they say so. The precursor and the process may never have been tried, and volatility wasn't calculated. * marks an adsorbed species, (g) a gas and (s) a solid. Formulas show which atoms are joined, and no multiple bonds.", "caveat": "In rev-vdW-DF2's tests of this slab with Cl, CO and an adatom, a finer k-mesh than the energies' moved an energy of adsorption by up to 0.02 eV (1.0%), a wider cell (where the site was the same) by 0.008 eV (0.4%), and more held layers by 0.09 eV (4.8%), where the percentages are of those energies' mean size.", "series": ["Thermal ALD on Ru(10-11) with O2 and then H2, in which the metal's precursor changes", "Thermal ALD on Ru(10-11) from Ru(Me-amd)2(CO)2, in which the co-reactant changes", "Thermal ALD from Ru(Me-amd)2(CO)2 and O2 and then H2, in which the film or its face changes"], "conditions": "Ru(Me-amd)2(CO)2 at 10 Pa for 2 s, then O2 at 100 Pa for 10 s, then H2 at 100 Pa for 10 s, each followed by 5 s in vacuum.", "method": {"slab": "The slab was cut from the crystal at rev-vdW-DF2's lattice (a = 2.711, c = 4.276 Å), and is 6.5 Å thick, with its lowest 50% of atoms held. In rev-vdW-DF2 its surface energy is 10% above that of the lowest face that was tried, (0001).", "dft": "Plane-wave PAW DFT in our DFT code. Each adsorbed fragment and each step was calculated alone on a slab about 11 to 14 Å wide. Learned potentials proposed poses and paths, and rev-vdW-DF2 gave the structures and the adsorbates' harmonic vibrations. r²SCAN+rVV10, optB88-vdW and RPBE are single points on those. optB88-vdW is close kin to rev-vdW-DF2, so their agreement shows little. RPBE has no dispersion, and can leave a molecule unbound on those structures, which acts as a false barrier to its landing, so its kinetics means little for bulky precursors.", "network": "The steps were listed by rule: the loss of each ligand, the scissions of small fragments, chosen transfers of H and of ligands, and the ways to volatile products. A step outside that list may be faster. A metal complex or silane that any of our cycles doses is taken only in the pose in which it lands, even where a step makes it on the face. Some have a form that is lower by 0.2 to about 2 eV, so such a step can be far too slow. A larger ligand breaks down only by the one or two routes that a rough search with the learned potential PET-MAD found easiest, and takes H in one order. That choice matters: for one Ru precursor, adding other cycles' carbon fragments cut the growth 7 to 600 times, and the precursor's own deposition thousands of times.", "rates": "Harmonic transition-state theory, on the adsorbates' own modes less a saddle's lowest, with those under 50 cm⁻¹ raised to that, and ideal gases with their full entropy. There's no tunnelling, and equivalent paths count once. Diffusion and a molecule's landing in its adsorbed state are assumed to have no barrier. An atom joins or leaves a solid, with no barrier, as a bare adatom. On a flat face a lone one usually lies well above the solid, so the last ligand may leave more easily at a real step or island. A metal atom can also do so with one of the face's O, as at a kink, and in a further run with one halogen. Either can give etching, which may or may not be real. Where DFT's layers of a compound film's own elements, or of Al or Zn, gather into islands, atoms also pass straight between those and the solids, which can speed etching as well as growth, though a step's values are a lone adatom's. Other atoms first have to leave theirs.", "simulation": "Our own mean-field rate equations, with 15 sites a nm² and nothing fitted to measurements, ran from the clean face for up to 100 cycles. Residues can go on building up for thousands, so even a growth that isn't marked as still changing may later fall, or stop. By-products never return, one with a metal, Si or B but no C or H leaves no faster than its vapour pressure in that functional allows (where it isn't also a reactant, and the calculated solids and 100 Pa of O2 can make it up; RPBE's is often many powers of ten above the others', and can give false etching), and the face keeps its structure. In a cycle, residues stay on top and block the face, and a solid that their chemical potentials favour is only noted. The precursor was also run by itself, on the steps that all its cycles on this face share, and once more with its metal's carbides, nitrides, oxides and phosphides free to grow and one atomic layer of the film within reach. Any carbon of its own can also become graphite, with no barrier, in a third such run, and in no other. In those three its own O, and its N except on a nitride, are crowded as its other fragments are. No other solid has a surface of its own, so the model can miss the growth of an oxide that ends a real window. The cycles ended sooner only where they repeated exactly, or were very slow to integrate. Any others are marked as still changing if their deposit varied by over 5% plus 0.005 atoms a nm² in the last 30, unless they swing. A swing's mean can depend on the time steps. Bare foreign adatoms that are under 1e-20 a site name no solid, unless the face also holds islands of them, or bare carbon chains.", "crowding": "A fragment's binding weakens as in DFT's layers of it, or of one with the same two or more atoms other than H, and steeply beyond the densest, which a small cell can make too sharp for a large ligand. Any other, and NH3, is raised by the layer's spreading pressure times its van der Waals footprint, and if it's volatile by at most its binding. Any attraction in DFT's layers is left out, unless single atoms gather into islands. A gas with a calculated vapour pressure counts as volatile above 1e-4 Pa, a sharp switch that can itself start or stop the growth. Only this cycle's own layers lend their curves, so another cycle on this face may crowd the same fragment differently. A molecule that may lie on top of the layer takes almost no room, so one that evaporates slowly can pile up past a layer. A metal complex's saddle is raised as its reactants are, and any other by the mean of its two sides. There are no hydrogen bonds between unlike species, so NH3 and H2O are hindered too much. In 5678 of our rev-vdW-DF2 calculations of a fragment or a saddle in a layer of another, made after this rule was chosen, the mean rise was 0.52 eV, and 0.80 eV by this rule, whose mean error was 0.50 eV (77% of the rises' mean size). 40% of those layers were of O, CO, Cl or F, and 75% on pure metals. A full layer can jam, since a step's products need their whole size in it, which can give a false lack of growth. Growth can be very sensitive to those sizes: making one residue 7% smaller cut one cycle's a hundredfold, and giving fragments that differ only in H their own sizes, in place of one, moved some onsets by over 200 K, in several functionals alike. The model also assumes that H crowds only H, that bare metal atoms crowd only each other, that a co-reactant's own O, N, halogen, Si, B, Al or Zn species crowd only each other (but for O beside a halide or oxide precursor), and that all the rest crowd each other. In DFT's layers those groups do crowd each other. The assumption stands in for a real layer's defects and for reactions on top of it, so the groups' amounts can add up to more than a real face holds. One further run has a single group. Where a layer was calculated in two cells, and its lone fragment binds more strongly in the wider one than in the narrower, that gain is left out, as is any smaller repulsion. Here an adsorbed metal atom with two or more O and nothing else is crowded as those O are, since by its footprint it would take the place of a layer of O. DFT's few cells of such oxides among O crowd them less than that, so their escape may be underestimated."}, "checks_against_measurements": ["This model missed our pass mark against published processes (70% of each outcome right, and temperatures within 50 K, better than guessing their median and 75% in order). So did an earlier version, whose cases guided its changes. It ran at its own doses, on flat faces, and is fitted to no case, but wasn't built blind to any. Growth counted, self-limited or not, at any temperature that the paper tried, unless one foreign solid stayed favoured. The figures are rev-vdW-DF2's. Its new cases are too few for a pass. Of 6 processes that grew the metal, it grew it in 3, but all of those are just old cases with one more dose. In 6 that grew an oxide or a nitride, it grew no metal, but nothing else either. For 7 precursors, its temperatures of decomposition were a mean 219 K from the published ones (42% of the absolute temperature; +162 K with its sign), or 120 K (23%; +40 K) if their carbon can become graphite, against 85 K for guessing their median. Many of the published ones are only upper bounds, and one is disputed. On the old cases, which are no test of the changes, it grew the metal in 19 of the 24 that did (RPBE in 4, and rev-vdW-DF2 in 2 if every adsorbate crowds every other), and wrongly in 3 of the 11 that didn't. It was off by 78 K (16%; +58 K) in 18 lowest reported temperatures of growth, against 47 K for guessing, and by 267 K (50%; +255 K) in 8 of decomposition, or 126 K (24%; +37 K) with graphite, against 86 K. Temperatures outside 50 to 650 °C count as those ends, and without graphite 9 of the 15 precursors didn't decompose below 650 °C. Most of the processes that grew the metal burn the ligands of Ru, Rh or Ir, and none confirms the model's growth from a chloride, or of a silicide or an aluminide.", "The model also missed our pass mark on published processes for Co, Cu, Ni, Pt, W and four nitrides, with no silicide or aluminide among them. They were listed beforehand, but the model was then changed after runs on closely related cycles, and a few weren't calculated. In rev-vdW-DF2 it grew the metal in 13 of 15 that did (7 if every adsorbate crowds every other, and 4 in RPBE), though two of those were only a Cu precursor's own decomposition. The count stayed at 13 until more of nitrogen's steps were added, which made it 14, but that came after these results had been seen, so the gain is no test. It grew the metal in just 2 of 12 more that had been set aside as poorer tests. It grew a conducting nitride in 2 of 10 that did, and only from 450 °C. Of 28 that gave an oxide, another nitride or nothing, it wrongly grew the conductor in 11 (4 with that crowding), and nothing in 14. With O₂ or O₃ as the only co-reactant, all 12 processes of Co, Cu, Ni and W really gave oxides, but it gave the metal in 7. It was off by a mean 122 K (23% of the absolute temperature; +89 K with its sign) in 11 lowest reported temperatures of growth, most of all on the nitrides, against 79 K for guessing their median. In 11 temperatures of decomposition, many only bounds and none on Cu or Ni, it was off by 264 K (51%; +264 K), or 135 K (26%; +84 K) with graphite, against 66 K. Those figures count as 650 °C the 2 that didn't grow below that, and the 7 that didn't decompose (1 with graphite).", "Against the tabulated enthalpies of 26 whole reactions of 12 precursors (halides, carbonyls and RuO₄), for each molecule of precursor, the mean absolute error was 1.57 eV (47% of the mean size) in rev-vdW-DF2, 1.59 (47%) in r²SCAN+rVV10, 1.94 (57%) in optB88-vdW and 1.76 (52%) in RPBE. Every one was too far uphill in every method, so the methods' spread doesn't show this error. VASP repeated three of them in all but RPBE, and was a further 0.05 to 0.36 eV uphill (2% to 13% of the error). In rev-vdW-DF2, 93 differences between them of over 0.3 eV (5.1 on average) were 15% off, and 95% had the right sign. So rev-vdW-DF2 missed our pass mark (0.5 eV and 15%). For 3 that burn two precursors' ligands, the mean absolute error was 5.53 eV (8.9% of the mean size) in rev-vdW-DF2, 4.46 (7.1%) in r²SCAN+rVV10, 5.67 (9.1%) in optB88-vdW and 4.88 (7.8%) in RPBE. So rev-vdW-DF2 missed our pass mark (the same).", "Against 15 barriers of small molecules on Ru, Rh, Ir and NiAl, derived from measurements (three are those of functionals that match molecular beams, one of them RPBE), the mean absolute error was 0.41 eV (46% of the mean size) in rev-vdW-DF2, 0.50 (55%) in r²SCAN+rVV10, 0.35 (39%) in optB88-vdW and 0.16 (18%) in RPBE. On average rev-vdW-DF2 put the 7 from the gas 0.56 eV (77%) too low, the 5 splittings on the surface 0.29 eV (31%) too low and the 3 recombinations 0.28 eV (22%) too high. In rev-vdW-DF2, 29 differences between them of over 0.2 eV (0.87 on average) were 58% off, and 86% had the right sign. So rev-vdW-DF2 missed our pass mark (0.2 eV and 25%, with differences under 50% off and 85% right in sign). RPBE met it. Trends between faces are barely tested. No measured case had a halogen, a precursor or a large ligand, or was on Mo or a silicide.", "Against 9 binding energies of H, O and small molecules on Ru, Rh and Ir, derived from measurements, the mean absolute error was 0.33 eV (29% of the mean size) in rev-vdW-DF2, 0.49 (43%) in r²SCAN+rVV10, 0.33 (29%) in optB88-vdW and 0.29 (25%) in RPBE. In rev-vdW-DF2, all of them were too strong. RPBE's error is mostly that of NH₃ and two alkanes, which it binds too weakly or not at all. In rev-vdW-DF2, 7 differences between them of over 0.2 eV (0.61 on average) were 25% off, and 100% had the right sign. So rev-vdW-DF2 missed our pass mark (0.2 eV and 25%, with differences under 50% off and 85% right in sign). Trends between faces are barely tested. No measured case had a halogen, a precursor or a large ligand, or was on Mo or a compound."], "this_network": {"fragments": 100, "steps": {"with a saddle": 190, "with no saddle on their lowest proposed path": 3, "with an estimated top": 2, "left out for want of a value": 1}, "layers": 17, "left_out": ["Ru(Me-amd)2* + O* → Ru(Me-amd)* + CH3NC(CH3)(O)NCH3*"]}, "how_steps_are_given": "Each functional's list is the reaction energy and the barrier (electronic, in eV), and log10 of the rate constant per second at 200, 300 and 400 °C. All are for the bare face, and count from reactants that lie apart, so crowding changes them. A rate is the constant times each reactant's coverage, and a landing's is for one site at its dose's pressure. The bonds and the prefactor are rev-vdW-DF2's, and the prefactor goes with the electronic barrier at 300 °C. The lists of fastest steps rank only scissions, chosen transfers and desorption, and not additions or most other reverse steps, which may be faster.", "cycle": {"simulation": "rev-vdW-DF2's at 275 °C", "outcome": "self-limited growth", "its last cycle's balance for each Ru atom, to two figures, without traces but with side reactions, which an endless supply of gas can make huge": "Ru(Me-amd)2(CO)2(g) + 5.8 O2(g) → Ru(s) + 4.3 CO2(g) + 4 HCN(g) + 1.7 CO(g) + 3.7 H2(g) + 3.3 H2O(g)", "route": "One closed route along that cycle's net flows, for one unit of Ru. Others run beside it, so its net reaction needn't be the balance. On balance this route takes up no H2.", "net": {"reaction": "Ru(Me-amd)2(CO)2(g) + 17/2 O2(g) → Ru(s) + 6 CO2(g) + 4 HCN(g) + 7 H2O(g)", "electronic energy, and free energy at 200, 300 and 400 °C with each gas at 1 bar, in eV": {"rev-vdW-DF2": [-29.63, -34.9, -35.94, -36.98], "r²SCAN+rVV10": [-28.86, -34.13, -35.17, -36.2], "optB88-vdW": [-29.6, -34.87, -35.91, -36.95], "RPBE": [-30.46, -35.73, -36.77, -37.8]}, "agreement": "The functionals agree on the sign at 300 °C, where they differ by up to 1.60 eV, or 4% of its mean size.", "by_other_methods": {"about": "Enthalpy at 298 K, partly from measurement. The gases and the solid's free atoms are in each method, in Gaussians, with rev-vdW-DF2's vibrations. The atoms condense by their elements' measured enthalpies of sublimation (CRC Handbook, 2000), and a compound forms from its elements in rev-vdW-DF2. It has no spin–orbit coupling, whose lowering of a heavy atom would put deposition further downhill. No rate or simulation uses it. Against the tabulated enthalpies of 12 reductions of gaseous halides and oxides by H₂, the mean absolute error was 0.46 eV (20% of the mean size) in ωB97M-V, 0.55 (23%) in ωB97M(2) and 0.35 (15%) in CCSD(T). So ωB97M-V missed our pass mark (0.5 eV and 15%). On the 26 reactions by which the slabs' methods were checked, the mean absolute error was 0.72 eV (21% of the mean size) in ωB97M-V, 0.85 (25%) in ωB97M(2) and 0.32 (9.4%) in CCSD(T). On the 3 that burn ligands, the mean absolute error was 1.68 eV (2.7% of the mean size) in ωB97M-V, 1.68 (2.7%) in ωB97M(2) and 0.32 (2.1%) in CCSD(T) (on the 1 that gave a value). No scored case had Rh or Ir.", "enthalpy_at_25_°C_eV": {"CCSD(T)": -33.7, "ωB97M-V": -32.99, "ωB97M(2)": -32.62}}}, "doses": [{"dose": "Ru(Me-amd)2(CO)2", "sum": "Ru(Me-amd)2(CO)2(g) → Ru(s) + 4 HCN(g) + 2 CCO* + 7 H2(g) + 2 C*", "steps": [{"step": "Ru(Me-amd)2(CO)2(g) → Ru(Me-amd)2(CO)2*", "rev-vdW-DF2": [-5.37, 0.0, 3.6, 3.6, 3.6], "r²SCAN+rVV10": [-6.16, 0.0, 3.6, 3.6, 3.6], "optB88-vdW": [-5.21, 0.0, 3.6, 3.6, 3.6], "RPBE": [-1.3, 0.0, 3.6, 3.5, 1.8]}, {"step": "Ru(Me-amd)2(CO)2* → Ru(Me-amd)2(CO)* + CO*", "note": "Its lowest proposed path had no saddle. Any further barrier is the height of a pose on that path over the lowest one.", "rev-vdW-DF2": [-0.94, 0.0, 13.0, 13.1, 13.1], "r²SCAN+rVV10": [-0.96, 0.0, 13.0, 13.1, 13.1], "optB88-vdW": [-0.87, 0.0, 13.0, 13.1, 13.1], "RPBE": [-1.05, 0.0, 13.0, 13.1, 13.1], "log10_prefactor": 13.1}, {"step": "Ru(Me-amd)2(CO)* → Ru(Me-amd)2* + CO*", "rev-vdW-DF2": [-0.59, 0.25, 10.6, 11.1, 11.4], "r²SCAN+rVV10": [-0.57, 0.25, 10.6, 11.1, 11.4], "optB88-vdW": [-0.44, 0.26, 10.6, 11.0, 11.4], "RPBE": [-0.38, 0.22, 10.9, 11.3, 11.6], "bonds_at_the_saddle": "Ru–C 2.80 Å", "log10_prefactor": 13.3}, {"step": "Ru(Me-amd)2* → Ru(CH3NC(CH3)NCH2)(Me-amd)* + H*", "rev-vdW-DF2": [-0.36, 0.68, 7.2, 8.2, 9.0], "r²SCAN+rVV10": [-0.44, 0.68, 7.2, 8.2, 9.0], "optB88-vdW": [-0.24, 0.75, 6.5, 7.6, 8.5], "RPBE": [-0.21, 0.77, 6.2, 7.4, 8.3], "bonds_at_the_saddle": "C–H 1.54 Å", "log10_prefactor": 14.2}, {"step": "Ru(CH3NC(CH3)NCH2)(Me-amd)* → Ru(Me-amd)* + CH3NC(CH3)NCH2*", "rev-vdW-DF2": [0.07, 1.18, 2.1, 4.3, 5.9], "r²SCAN+rVV10": [0.06, 1.28, 1.1, 3.5, 5.2], "optB88-vdW": [0.03, 1.09, 3.1, 5.1, 6.6], "RPBE": [-0.27, 0.91, 5.0, 6.8, 8.0], "bonds_at_the_saddle": "Ru–N 3.27 Å", "log10_prefactor": 14.7}, {"step": "Ru(Me-amd)* → Ru(CH3NC(CH2)NCH3)* + H*", "rev-vdW-DF2": [-0.35, 0.37, 10.3, 10.8, 11.1], "r²SCAN+rVV10": [-0.39, 0.39, 10.1, 10.6, 11.0], "optB88-vdW": [0.43, 9.7, 10.3, 10.7], "RPBE": [-0.34, 0.39, 10.2, 10.7, 11.0], "bonds_at_the_saddle": "C–H 1.45 Å", "log10_prefactor": 14.1}, {"step": "Ru(CH3NC(CH2)NCH3)* → Ru* + CH3NC(CH2)NCH3*", "rev-vdW-DF2": [-0.17, 0.76, 5.3, 6.7, 7.6], "r²SCAN+rVV10": [-0.16, 0.8, 4.8, 6.3, 7.3], "optB88-vdW": [-0.11, 0.8, 4.8, 6.3, 7.3], "RPBE": [-0.09, 0.89, 3.9, 5.5, 6.6], "bonds_at_the_saddle": "Ru–N 2.61 Å", "log10_prefactor": 13.3}, {"step": "CH3NC(CH2)NCH3* → CH3NC(CH2)NCH2* + H*", "rev-vdW-DF2": [-0.21, 0.6, 7.8, 8.7, 9.3], "r²SCAN+rVV10": [-0.27, 0.56, 8.2, 9.0, 9.6], "optB88-vdW": [-0.15, 0.7, 6.7, 7.8, 8.6], "RPBE": [-0.12, 0.73, 6.5, 7.6, 8.4], "bonds_at_the_saddle": "C–H 1.52 Å", "log10_prefactor": 14.0}, {"step": "CH3NC(CH2)NCH2* → CH3NC(CH2)NCH* + H*", "rev-vdW-DF2": [-0.29, 0.47, 9.6, 10.2, 10.7], "r²SCAN+rVV10": [-0.44, 0.42, 10.1, 10.6, 11.0], "optB88-vdW": [-0.18, 0.56, 8.6, 9.4, 10.0], "RPBE": [-0.23, 0.55, 8.6, 9.4, 10.0], "bonds_at_the_saddle": "C–H 1.66 Å", "log10_prefactor": 14.3}, {"step": "CH3NC(CH3)NCH2* → CH3NC(CH3)NCH* + H*", "rev-vdW-DF2": [-0.56, 0.24, 11.1, 11.4, 11.7], "r²SCAN+rVV10": [-0.62, 0.26, 11.0, 11.3, 11.6], "optB88-vdW": [-0.52, 0.27, 10.8, 11.2, 11.5], "RPBE": [-0.54, 0.25, 11.1, 11.4, 11.6], "bonds_at_the_saddle": "C–H 1.56 Å", "log10_prefactor": 13.6}, {"step": "CH3NC(CH2)NCH* → CH3NCCH2* + HCN*", "rev-vdW-DF2": [-0.98, 0.51, 8.6, 9.5, 10.1], "r²SCAN+rVV10": [-0.99, 0.63, 7.4, 8.5, 9.3], "optB88-vdW": [-0.99, 0.51, 8.7, 9.5, 10.2], "RPBE": [-0.98, 0.52, 8.6, 9.5, 10.1], "bonds_at_the_saddle": "N–C 1.83 Å", "log10_prefactor": 14.0}, {"step": "CH3NC(CH3)NCH* → CH3CNCH3* + HCN*", "rev-vdW-DF2": [-0.47, 0.59, 6.9, 7.9, 8.6], "r²SCAN+rVV10": [-0.55, 0.57, 7.1, 8.1, 8.7], "optB88-vdW": [-0.42, 0.65, 6.3, 7.3, 8.1], "RPBE": [-0.24, 0.83, 4.3, 5.7, 6.8], "bonds_at_the_saddle": "N–C 1.92 Å", "log10_prefactor": 13.1}, {"step": "CH3CNCH3* → CH3NCCH2* + H*", "rev-vdW-DF2": [-0.29, 0.42, 9.5, 10.1, 10.5], "r²SCAN+rVV10": [-0.4, 0.39, 9.9, 10.4, 10.8], "optB88-vdW": [-0.2, 0.51, 8.6, 9.3, 9.9], "RPBE": [-0.13, 0.53, 8.4, 9.2, 9.7], "bonds_at_the_saddle": "C–H 1.58 Å", "log10_prefactor": 13.8}, {"step": "CH3NCCH2* → CH3NCCH* + H*", "times": "2", "rev-vdW-DF2": [-0.29, 0.45, 9.8, 10.4, 10.8], "r²SCAN+rVV10": [-0.4, 0.45, 9.8, 10.4, 10.8], "optB88-vdW": [-0.14, 0.56, 8.6, 9.4, 10.0], "RPBE": [-0.2, 0.51, 9.2, 9.9, 10.4], "bonds_at_the_saddle": "C–H 1.57 Å", "log10_prefactor": 14.4}, {"step": "CH3NCCH* → CH2NCCH* + H*", "times": "2", "rev-vdW-DF2": [-0.01, 0.74, 6.0, 7.1, 8.0], "r²SCAN+rVV10": [-0.06, 0.73, 6.1, 7.2, 8.0], "optB88-vdW": [0.05, 0.8, 5.4, 6.6, 7.5], "RPBE": [0.15, 0.87, 4.6, 6.0, 7.0], "bonds_at_the_saddle": "C–H 1.53 Å", "log10_prefactor": 13.6}, {"step": "CH2NCCH* → CHCNCH* + H*", "times": "2", "rev-vdW-DF2": [0.11, 0.74, 7.0, 8.1, 8.9], "r²SCAN+rVV10": [0.0, 0.72, 7.2, 8.3, 9.1], "optB88-vdW": [0.18, 0.77, 6.6, 7.8, 8.6], "RPBE": [0.17, 0.72, 7.1, 8.2, 9.0], "bonds_at_the_saddle": "C–H 1.58 Å", "log10_prefactor": 14.6}, {"step": "CHCNCH* → CHNC* + CH*", "times": "2", "rev-vdW-DF2": [-0.91, 0.69, 6.1, 7.4, 8.2], "r²SCAN+rVV10": [-1.01, 0.7, 6.0, 7.3, 8.2], "optB88-vdW": [-0.78, 0.78, 5.2, 6.6, 7.6], "RPBE": [-0.79, 0.66, 6.4, 7.6, 8.5], "bonds_at_the_saddle": "C–C 1.84 Å", "log10_prefactor": 13.4}, {"step": "CHNC* → CN* + CH*", "times": "2", "rev-vdW-DF2": [-1.52, 0.33, 9.9, 10.5, 10.9], "r²SCAN+rVV10": [-1.68, 0.32, 10.0, 10.6, 11.0], "optB88-vdW": [-1.51, 0.32, 10.0, 10.6, 11.0], "RPBE": [-1.55, 0.3, 10.3, 10.8, 11.2], "bonds_at_the_saddle": "N–C 1.83 Å", "log10_prefactor": 13.4}, {"step": "CH* → C* + H*", "times": "4", "rev-vdW-DF2": [-0.12, 0.9, 5.1, 6.6, 7.6], "r²SCAN+rVV10": [-0.23, 0.88, 5.3, 6.8, 7.8], "optB88-vdW": [-0.03, 1.01, 4.0, 5.7, 6.8], "RPBE": [-0.03, 0.97, 4.4, 6.0, 7.1], "bonds_at_the_saddle": "C–H 1.47 Å", "log10_prefactor": 14.5}, {"step": "CN* + H* → HCN*", "times": "2", "rev-vdW-DF2": [0.34, 0.84, 4.1, 5.6, 6.8], "r²SCAN+rVV10": [0.49, 0.92, 3.2, 5.0, 6.2], "optB88-vdW": [0.28, 0.84, 4.1, 5.7, 6.8], "RPBE": [0.34, 0.85, 4.0, 5.6, 6.7], "bonds_at_the_saddle": "C–H 1.44 Å", "log10_prefactor": 13.0}, {"step": "HCN* → HCN(g)", "times": "4", "rev-vdW-DF2": [2.44, 2.44, -8.7, -4.2, -1.1], "r²SCAN+rVV10": [2.66, 2.66, -11.1, -6.2, -2.8], "optB88-vdW": [2.3, 2.3, -7.2, -3.0, 0.0], "RPBE": [1.6, 1.6, 0.3, 3.2, 5.2], "log10_prefactor": 17.2}, {"step": "CO* + C* → CCO*", "times": "2", "rev-vdW-DF2": [0.98, 1.47, -2.6, 0.1, 2.0], "r²SCAN+rVV10": [1.14, 1.59, -3.9, -0.9, 1.2], "optB88-vdW": [0.84, 1.46, -2.5, 0.2, 2.1], "RPBE": [0.78, 1.37, -1.5, 1.0, 2.8], "bonds_at_the_saddle": "C–C 1.67 Å", "log10_prefactor": 13.0}, {"step": "2 H* → H2*, with no saddle by assumption", "times": "7", "note": "Many starts of H2* fell apart as they relaxed on the learned potential PET-MAD, so the simulation lets it split and rejoin with no saddle, beside any path that has one. DFT didn't test that.", "reaction_energy_eV": {"rev-vdW-DF2": 0.81, "r²SCAN+rVV10": 0.92, "optB88-vdW": 0.74, "RPBE": 0.74}}, {"step": "H2* → H2(g)", "times": "7", "rev-vdW-DF2": [0.53, 0.53, 9.0, 9.9, 10.5], "r²SCAN+rVV10": [0.68, 0.68, 7.4, 8.6, 9.4], "optB88-vdW": [0.47, 0.47, 9.6, 10.4, 10.9], "RPBE": [0.32, 0.32, 11.3, 11.8, 12.1], "log10_prefactor": 14.6}, {"step": "Ru* → Ru(s)", "reaction_energy_eV": {"rev-vdW-DF2": -0.82, "r²SCAN+rVV10": -0.86, "optB88-vdW": -0.75, "RPBE": -0.7}}]}, {"dose": "O2", "sum": "2 CCO* + 17/2 O2(g) + 2 C* → 6 CO2(g) + 7 O*", "steps": [{"step": "CCO* → CO* + C*", "times": "2", "rev-vdW-DF2": [-0.98, 0.49, 8.1, 8.9, 9.5], "r²SCAN+rVV10": [-1.14, 0.44, 8.6, 9.3, 9.8], "optB88-vdW": [-0.84, 0.61, 6.8, 7.8, 8.6], "RPBE": [-0.78, 0.59, 7.0, 8.0, 8.7], "bonds_at_the_saddle": "C–C 1.67 Å", "log10_prefactor": 13.2}, {"step": "O2(g) → O2*", "times": "17/2", "rev-vdW-DF2": [-2.42, 0.0, 5.2, 5.1, 5.1], "r²SCAN+rVV10": [-2.37, 0.0, 5.2, 5.1, 5.1], "optB88-vdW": [-2.47, 0.0, 5.2, 5.1, 5.1], "RPBE": [-1.76, 0.0, 5.2, 5.1, 5.1]}, {"step": "O2* → 2 O*, with no saddle by assumption", "times": "17/2", "note": "Many starts of O2* fell apart as they relaxed on the learned potential PET-MAD, so the simulation lets it split and rejoin with no saddle, beside any path that has one. DFT didn't test that.", "reaction_energy_eV": {"rev-vdW-DF2": -3.86, "r²SCAN+rVV10": -4.11, "optB88-vdW": -3.81, "RPBE": -3.61}}, {"step": "C* + O* → CO*", "times": "4", "rev-vdW-DF2": [0.78, 2.29, -10.9, -6.7, -3.7], "r²SCAN+rVV10": [0.95, 2.45, -12.6, -8.1, -4.9], "optB88-vdW": [0.69, 2.28, -10.8, -6.6, -3.6], "RPBE": [0.52, 2.25, -10.5, -6.4, -3.4], "bonds_at_the_saddle": "C–O 1.76 Å", "log10_prefactor": 13.4}, {"step": "CO* + O* → CO2*", "times": "6", "rev-vdW-DF2": [1.28, 1.52, -3.3, -0.5, 1.5], "r²SCAN+rVV10": [1.24, 1.58, -4.0, -1.0, 1.0], "optB88-vdW": [1.27, 1.46, -2.7, 0.1, 2.0], "RPBE": [1.4, 1.51, -3.2, -0.4, 1.6], "bonds_at_the_saddle": "C–O 1.68 Å", "log10_prefactor": 12.9}, {"step": "CO2* → CO2(g)", "times": "6", "rev-vdW-DF2": [0.86, 0.86, 7.4, 9.0, 10.1], "r²SCAN+rVV10": [1.14, 1.14, 4.4, 6.5, 8.0], "optB88-vdW": [0.79, 0.79, 8.1, 9.6, 10.6], "RPBE": [-0.15, 0.0, 13.0, 13.1, 13.1], "log10_prefactor": 16.5}]}, {"dose": "H2", "sum": "7 H2(g) + 7 O* → 7 H2O(g)", "steps": [{"step": "H2(g) → H2*", "times": "7", "rev-vdW-DF2": [-0.53, 0.0, 5.8, 5.7, 5.7], "r²SCAN+rVV10": [-0.68, 0.0, 5.8, 5.7, 5.7], "optB88-vdW": [-0.47, 0.0, 5.8, 5.7, 5.7], "RPBE": [-0.32, 0.0, 5.8, 5.7, 5.7]}, {"step": "H2* → 2 H*, with no saddle by assumption", "times": "7", "note": "Many starts of H2* fell apart as they relaxed on the learned potential PET-MAD, so the simulation lets it split and rejoin with no saddle, beside any path that has one. DFT didn't test that.", "reaction_energy_eV": {"rev-vdW-DF2": -0.81, "r²SCAN+rVV10": -0.92, "optB88-vdW": -0.74, "RPBE": -0.74}}, {"step": "H* + O* → OH*", "times": "14", "rev-vdW-DF2": [0.59, 1.33, -0.3, 2.1, 3.8], "r²SCAN+rVV10": [0.61, 1.43, -1.4, 1.2, 3.0], "optB88-vdW": [0.55, 1.32, -0.2, 2.1, 3.8], "RPBE": [0.6, 1.34, -0.4, 2.0, 3.7], "bonds_at_the_saddle": "O–H 1.35 Å", "log10_prefactor": 13.8}, {"step": "2 OH* → H2O* + O*", "times": "7", "rev-vdW-DF2": [0.23, 0.61, 6.4, 7.5, 8.3], "r²SCAN+rVV10": [0.36, 0.72, 5.2, 6.5, 7.4], "optB88-vdW": [0.21, 0.56, 6.9, 7.9, 8.6], "RPBE": [-0.07, 0.46, 8.0, 8.8, 9.4], "bonds_at_the_saddle": "O–H 1.05 Å, H–O 1.48 Å", "log10_prefactor": 12.8}, {"step": "H2O* → H2O(g)", "times": "7", "rev-vdW-DF2": [0.65, 0.65, 8.6, 9.6, 10.3], "r²SCAN+rVV10": [0.78, 0.78, 7.3, 8.5, 9.4], "optB88-vdW": [0.66, 0.66, 8.5, 9.6, 10.2], "RPBE": [0.26, 0.26, 12.8, 13.1, 13.1], "log10_prefactor": 15.4}]}]}, "competing_reactions": {"fastest_steps_of_each_reactant_and_ligand": {"Ru(Me-amd)2(CO)2*": [{"step": "Ru(Me-amd)2(CO)2* → Ru(Me-amd)2(CO)* + CO*", "values": "as above"}, {"step": "Ru(Me-amd)2(CO)2* → Ru(CH3NC(CH2)NCH3)(Me-amd)(CO)2* + H*", "rev-vdW-DF2": [-0.53, 11.3, 11.6, 11.9], "r²SCAN+rVV10": [-0.73, 0.27, 11.7, 12.0, 12.2], "optB88-vdW": [-0.32, 0.41, 10.2, 10.7, 11.1], "RPBE": [-0.1, 0.39, 10.4, 10.9, 11.3], "bonds_at_the_saddle": "C–H 1.40 Å", "log10_prefactor": 14.4}, {"step": "Ru(Me-amd)2(CO)2* → Ru(Me-amd)(CO)2* + Me-amd*", "rev-vdW-DF2": [-1.23, 0.22, 11.0, 11.4, 11.7], "r²SCAN+rVV10": [-1.27, 0.21, 11.2, 11.5, 11.8], "optB88-vdW": [-1.12, 0.23, 11.0, 11.4, 11.7], "RPBE": [-1.43, 0.18, 11.5, 11.8, 12.0], "bonds_at_the_saddle": "Ru–N 2.71 Å", "log10_prefactor": 13.4}, {"step": "Ru(Me-amd)2(CO)2* → Ru(Me-amd)2(CO)2(g)", "rev-vdW-DF2": [5.37, 5.37, -32.7, -22.6, -15.6], "r²SCAN+rVV10": [6.16, 6.16, -41.1, -29.6, -21.5], "optB88-vdW": [5.21, 5.21, -31.0, -21.2, -14.4], "RPBE": [1.3, 1.3, 10.7, 13.1, 13.1], "log10_prefactor": 24.6}], "O2*": [{"step": "O2* → 2 O*", "note": "Its lowest proposed path had no saddle. Any further barrier is the height of a pose on that path over the lowest one.", "rev-vdW-DF2": [-3.86, 0.0, 13.0, 13.1, 13.1], "r²SCAN+rVV10": [-4.11, 0.0, 13.0, 13.1, 13.1], "optB88-vdW": [-3.81, 0.0, 13.0, 13.1, 13.1], "RPBE": [-3.61, 0.0, 13.0, 13.1, 13.1], "log10_prefactor": 13.1}, {"step": "O2* → O2(g)", "rev-vdW-DF2": [2.42, 2.42, -9.1, -4.7, -1.7], "r²SCAN+rVV10": [2.37, 2.37, -8.6, -4.3, -1.3], "optB88-vdW": [2.47, 2.47, -9.6, -5.1, -2.0], "RPBE": [1.76, 1.76, -2.1, 1.1, 3.3], "log10_prefactor": 16.6}], "H2*": [{"step": "H2* → 2 H*", "rev-vdW-DF2": [-0.81, 0.03, 13.0, 13.1, 13.1], "r²SCAN+rVV10": [-0.92, 0.02, 13.0, 13.1, 13.1], "optB88-vdW": [-0.74, 0.05, 12.9, 12.9, 12.9], "RPBE": [-0.74, 0.04, 13.0, 13.0, 13.0], "bonds_at_the_saddle": "H–H 1.07 Å", "log10_prefactor": 13.3}, {"step": "H2* → H2(g)", "values": "as above"}], "Me-amd*": [{"step": "Me-amd* → CH3NC(CH2)NCH3* + H*", "rev-vdW-DF2": [-0.18, 0.63, 7.6, 8.5, 9.1], "r²SCAN+rVV10": [-0.24, 0.64, 7.5, 8.4, 9.1], "optB88-vdW": [-0.06, 0.76, 6.3, 7.4, 8.2], "RPBE": [0.03, 0.82, 5.6, 6.9, 7.8], "bonds_at_the_saddle": "C–H 1.42 Å", "log10_prefactor": 14.1}, {"step": "Me-amd* → CH3NC(CH3)NCH2* + H*", "rev-vdW-DF2": [-0.33, 0.66, 7.1, 8.1, 8.8], "r²SCAN+rVV10": [-0.37, 0.66, 7.1, 8.1, 8.8], "optB88-vdW": [-0.25, 0.76, 6.0, 7.2, 8.1], "RPBE": [-0.38, 0.79, 5.7, 6.9, 7.8], "bonds_at_the_saddle": "C–H 1.46 Å", "log10_prefactor": 13.9}, {"step": "Me-amd* + O* → CH3NC(CH2)NCH3* + OH*", "rev-vdW-DF2": [0.41, 1.31, -0.3, 1.9, 3.5], "r²SCAN+rVV10": [0.37, 1.31, -0.3, 1.9, 3.5], "optB88-vdW": [0.49, 1.28, 0.0, 2.2, 3.7], "RPBE": [0.63, 1.45, -1.9, 0.6, 2.4], "bonds_at_the_saddle": "C–H 1.52 Å, H–O 1.14 Å", "log10_prefactor": 13.4}], "CO*": [{"step": "CO* → C* + O*", "rev-vdW-DF2": [-0.78, 1.51, -3.3, -0.5, 1.4], "r²SCAN+rVV10": [-0.95, 1.5, -3.2, -0.5, 1.4], "optB88-vdW": [-0.69, 1.59, -4.1, -1.3, 0.8], "RPBE": [-0.52, 1.73, -5.6, -2.5, -0.3], "bonds_at_the_saddle": "C–O 1.76 Å", "log10_prefactor": 12.7}, {"step": "CO* → CO(g)", "rev-vdW-DF2": [2.19, 2.19, -6.9, -2.9, -0.2], "r²SCAN+rVV10": [2.37, 2.37, -8.8, -4.5, -1.5], "optB88-vdW": [2.07, 2.07, -5.6, -1.8, 0.7], "RPBE": [1.63, 1.63, -0.9, 2.0, 4.0], "log10_prefactor": 16.3}]}, "the_precursor_alone": {"about": "One dose and purge of the precursor on the clean face at 400 °C, in rev-vdW-DF2's simulation.", "gases_given_off_less_taken_up_per_nm2": {"H2(g)": 23, "HCN(g)": 13, "CO(g)": 6.7, "Ru(Me-amd)2(CO)2(g)": -3.3}, "left_on_each_nm2": {"C2*": 6.0, "C*": 1.3, "CHC*": 0.058}, "one_of_its_routes": "Ru(Me-amd)2(CO)2(g) → Ru(s) + 4 HCN(g) + 2 CO(g) + 7 H2(g) + 2 C2*", "steps": [{"step": "Ru(Me-amd)2(CO)2(g) → Ru(Me-amd)2(CO)2*", "values": "as above"}, {"step": "Ru(Me-amd)2(CO)2* → Ru(Me-amd)2(CO)* + CO*", "values": "as above"}, {"step": "Ru(Me-amd)2(CO)* → Ru(Me-amd)2* + CO*", "values": "as above"}, {"step": "Ru(Me-amd)2* → Ru(CH3NC(CH3)NCH2)(Me-amd)* + H*", "values": "as above"}, {"step": "Ru(CH3NC(CH3)NCH2)(Me-amd)* → Ru(Me-amd)* + CH3NC(CH3)NCH2*", "values": "as above"}, {"step": "Ru(Me-amd)* → Ru(CH3NC(CH2)NCH3)* + H*", "values": "as above"}, {"step": "Ru(CH3NC(CH2)NCH3)* → Ru* + CH3NC(CH2)NCH3*", "values": "as above"}, {"step": "CH3NC(CH2)NCH3* → CH3NC(CH2)NCH2* + H*", "values": "as above"}, {"step": "CH3NC(CH2)NCH2* → CH3NC(CH2)NCH* + H*", "values": "as above"}, {"step": "CH3NC(CH3)NCH2* → CH3NC(CH3)NCH* + H*", "values": "as above"}, {"step": "CH3NC(CH2)NCH* → CH3NCCH2* + HCN*", "values": "as above"}, {"step": "CH3NC(CH3)NCH* → CH3CNCH3* + HCN*", "values": "as above"}, {"step": "CH3CNCH3* → CH3NCCH2* + H*", "values": "as above"}, {"step": "CH3NCCH2* → CH3NCCH* + H*", "times": "2", "values": "as above"}, {"step": "CH3NCCH* → CH2NCCH* + H*", "times": "2", "values": "as above"}, {"step": "CH2NCCH* → CHCNCH* + H*", "times": "2", "values": "as above"}, {"step": "CHCNCH* → CHNC* + CH*", "times": "2", "values": "as above"}, {"step": "CHNC* → CN* + CH*", "times": "2", "values": "as above"}, {"step": "CO* → CO(g)", "times": "2", "values": "as above"}, {"step": "CH* → C* + H*", "times": "2", "values": "as above"}, {"step": "CH* + C* → CHC*", "times": "2", "rev-vdW-DF2": [1.05, 1.58, -3.8, -0.8, 1.3], "r²SCAN+rVV10": [1.2, 1.72, -5.2, -2.0, 0.2], "optB88-vdW": [0.97, 1.55, -3.5, -0.6, 1.4], "RPBE": [0.96, 1.52, -3.1, -0.3, 1.7], "bonds_at_the_saddle": "C–C 1.92 Å", "log10_prefactor": 13.1}, {"step": "CHC* → C2* + H*", "times": "2", "rev-vdW-DF2": [0.4, 1.44, -0.4, 2.0, 3.7], "r²SCAN+rVV10": [1.44, -0.4, 2.0, 3.7], "optB88-vdW": [0.47, 1.51, -1.2, 1.3, 3.1], "RPBE": [0.49, 1.49, -1.0, 1.5, 3.3], "bonds_at_the_saddle": "C–H 1.46 Å", "log10_prefactor": 14.6}, {"step": "CN* + H* → HCN*", "times": "2", "values": "as above"}, {"step": "HCN* → HCN(g)", "times": "4", "values": "as above"}, {"step": "2 H* → H2*, with no saddle by assumption", "times": "7", "values": "as above"}, {"step": "H2* → H2(g)", "times": "7", "values": "as above"}, {"step": "Ru* → Ru(s)", "values": "as above"}]}, "by_thermodynamics": {"about": "Each reactant's most favourable overall reaction by itself or with the film, whatever its rate, among the calculated solids and this network's gases, by rev-vdW-DF2's free energy at 300 °C.", "Ru(Me-amd)2(CO)2": {"reaction": "Ru(Me-amd)2(CO)2(g) → Ru(s) + 9/2 C(s) + CO2(g) + 2 N2(g) + 9/2 CH4(g)", "electronic energy, and free energy at 200, 300 and 400 °C with each gas at 1 bar, in eV": {"rev-vdW-DF2": [-3.36, -7.7, -8.5, -9.28], "r²SCAN+rVV10": [-3.4, -7.74, -8.54, -9.33], "optB88-vdW": [-3.38, -7.72, -8.52, -9.3], "RPBE": [-4.24, -8.58, -9.38, -10.17]}, "agreement": "The functionals agree on the sign at 300 °C, where they differ by up to 0.88 eV, or 10% of its mean size."}, "O2": {"reaction": "Ru(s) + O2(g) → RuO2(s)", "electronic energy, and free energy at 200, 300 and 400 °C with each gas at 1 bar, in eV": {"rev-vdW-DF2": [-3.52, -2.56, -2.37, -2.18], "r²SCAN+rVV10": [-3.73, -2.77, -2.58, -2.4], "optB88-vdW": [-3.79, -2.83, -2.64, -2.45], "RPBE": [-2.5, -1.54, -1.35, -1.16]}, "agreement": "The functionals agree on the sign at 300 °C, where they differ by up to 1.29 eV, or 58% of its mean size."}, "H2": "none"}, "decomposition_in_the_gas": {"method": "Single points in Gaussian bases in our DFT code, on PBE0-D3(BJ) structures, for the single steps that a search with the learned potential OrbMol-v2 found likeliest. Saddles have transition-state theory's rates, and bonds that break without one a ceiling, from rejoining at every collision. The rates are for 10 Pa of the vapour in 100 Pa of N2, and are forward ones alone, so less is lost where the products rejoin. Surfaces, chains and routes of several steps aren't counted, and can be far faster. Against 5 measured rates of silanes' and aluminium alkyls' eliminations at high pressure, the rates were off by a mean factor of 18.1 in ωB97M-V, 19.8 in PBE0-D3(BJ) and 86.0 in r²SCAN-D4. As free-energy barriers, in ωB97M-V, 8 differences between them of over 0.2 eV (0.68 on average) were 29% off, and 100% had the right sign. So ωB97M-V missed our pass mark (tenfold, with differences under 50% off and 85% right in sign). No transition metal's rate was checked, nor the slowing at low pressure. These rates aren't in the simulation.", "Ru(Me-amd)2(CO)2": {"fastest_at_400_°C": "Ru(Me-amd)2(CO)2 → Ru(Me-amd)2(CO) + CO", "log10 of a ceiling on the calculated channels' forward rate per second at 200, 300 and 400 °C": {"ωB97M-V": [0.5, 3.6, 5.7], "PBE0-D3(BJ)": [-1.7, 1.6, 4.0], "r²SCAN-D4": [-1.7, 2.1, 3.8], "ωB97M(2)": [-1.5, 2.0, 4.4], "CCSD(T)": [-0.5, 2.7, 5.0]}}, "O2": {"fastest_at_400_°C": "O2 → 2 O", "log10 of a ceiling on the calculated channels' forward rate per second at 200, 300 and 400 °C": {"ωB97M-V": [-48.3, -38.7, -32.0], "PBE0-D3(BJ)": [-49.1, -39.4, -32.5], "r²SCAN-D4": [-51.4, -41.2, -34.1], "ωB97M(2)": [-47.9, -38.4, -31.7], "CCSD(T)": [-45.8, -36.6, -30.2]}}, "H2": {"fastest_at_400_°C": "H2 → 2 H", "log10 of a ceiling on the calculated channels' forward rate per second at 200, 300 and 400 °C": {"ωB97M-V": [-39.8, -31.6, -25.8], "PBE0-D3(BJ)": [-38.0, -30.1, -24.5], "r²SCAN-D4": [-39.4, -31.3, -25.6], "ωB97M(2)": [-39.8, -31.6, -25.8], "CCSD(T)": [-40.2, -31.9, -26.1]}}}}, "simulated_growth": {"about": "Simulated every 25 °C. Growth is the metal's atoms a nm² in the last cycle, and counts from 0.15. It's unlimited, as in chemical vapour deposition, if it's over 30 or if a dose of the precursor by itself still deposits over a quarter as much after 200 to 1,900 s of it, on the shared steps, which lack any traps or routes that this cycle's add. That deposit may then still be changing, by tenfold or more. What one reactant deposits otherwise is named at about that share, and etching is a net loss of the metal. Such rates assume an endless supply of gas. Self-limited growth needn't be saturated, since the cycle may clear the residues that stop a reactant by itself. A window is where growth is self-limited, the metal's share of the deposit is within 9 at.% of the film's, the precursor doesn't go on depositing with its residues, and no foreign solid is named. One is named only if it's favoured at the end of every dose (in unlimited growth, of the precursor's), among the elements and the incomplete set of compounds, nearly all binary, that were calculated. The face also has to hold over one atom a nm² of each of its foreign elements, even if only in whole ligands, so a solid may be favoured within a window too. Of several, the one that gains most for each of its atoms is named, though another may be more stable. All four functionals put every checked deposition from a halide, a carbonyl or RuO4 too far uphill, by about half of its enthalpy's mean size, so a lack of growth, or etching, may be false even where they agree.", "doubt": "As the precursor lands, a ligand already lets go of much of its hold on the metal, so its binding includes that, and its first barriers aren't those of the whole molecule. Whether a search finds such a form is partly chance, and can make similar precursors' binding differ by over 2 eV. The precursor's carbon has no sink in the model's main runs, so any that stays shuts the face, and limits the growth by assumption. A lack of deposition by the precursor alone, or a window's upper end, is therefore no sign that it's stable. In the other limit, if its carbon can also become graphite with no barrier, which may be too easy, the precursor alone first goes on depositing at 125 °C in rev-vdW-DF2. Only bare C atoms and chains become graphite, so any other fragments can jam the face, and delay that by over 100 K. RuO3 leaves as fast as its vapour pressure in the model allows at 625 to 650 °C in r²SCAN+rVV10. That rate is an upper bound, and the pressure can be several powers of ten off, so any etching, onset or end of growth there is unsure. Up to 400 °C the film is etched as RuO4 in only some functionals (350 to 400 °C in RPBE), so that may be their error. Near or below the simulated amounts of O*, DFT's layers rebuild the face or react, so their saturation is unsure, and a real face may go on reacting.", "rev-vdW-DF2": {"outcomes": {"50 to 75 °C": "no growth of Ru, with solid C favoured", "100 to 125 °C": "self-limited growth, with solid C favoured", "150 to 625 °C": "self-limited growth", "650 °C": "etching"}, "°C": [100, 150, 200, 250, 300, 350, 400], "Ru in a cycle": [0.21, 0.23, 2.9, 3.1, 3.8, 4.0, 3.7], "Ru from the precursor alone, with no sink for its carbon": [0.015, 0, 0, 0, 0, 0, 0], "Ru from the precursor alone, if its residues can form solids, and its carbon graphite, with no barrier": [0.049, 1.7, 23, 120, 560, 2300, 7700], "still_changing_in_the_last_cycle": "125 to 150 °C", "C left in broken ligands by its first dose": [8.9, 9.7, 14, 15, 15, 14, 13], "at_75_°C_where_the_cycles_give_no_growth": {"left_on_each_nm2": {"H*": 6.6, "O*": 6.3, "CN*": 2.6, "CH3NCCH*": 2.4}, "most_limiting_step": "CHCNCH* → CHNC* + CH*, in the dose and purge of O2. Its barrier on the bare face is 0.69 eV. Made ten times faster both ways, it raises the growth a few cycles later from 0.056 to 0.14, the most of 27 tried that pile up no residue. Over the last 20 of 200 more cycles the mean growth is 0.13 with that haste, and 0.053 without."}}, "r²SCAN+rVV10": {"outcomes": {"50 to 75 °C": "no growth of Ru", "100 °C": "no growth of Ru, with solid C favoured", "125 °C": "self-limited growth, with solid C favoured", "150 to 650 °C": "self-limited growth"}, "°C": [100, 150, 200, 250, 300, 350, 400], "Ru in a cycle": [0.057, 0.21, 0.21, 1.4, 3.2, 3.9, 3.8], "Ru from the precursor alone, with no sink for its carbon": [0, 0.011, 0, 0, 0, 0, 0], "Ru from the precursor alone, if its residues can form solids, and its carbon graphite, with no barrier": [0, 0.053, 2.1, 27, 94, 240, 2000], "still_changing_in_the_last_cycle": "150 °C", "C left in broken ligands by its first dose": [8.9, 8.8, 11, 14, 15, 15, 14], "at_100_°C_where_the_cycles_give_no_growth": {"left_on_each_nm2": {"H*": 11, "CN*": 6.4, "O*": 6.0, "CH3NCCH*": 0.37}, "most_limiting_step": "HCN* → HCN(g), in the dose and purge of H2. Its barrier on the bare face is 2.66 eV. Made ten times faster both ways, it raises the growth a few cycles later from 0.057 to 0.12, the most of 28 tried that pile up no residue. Over the last 20 of 200 more cycles the mean growth is 0.11 with that haste, and 0.056 without."}}, "optB88-vdW": {"outcomes": {"50 to 75 °C": "no growth of Ru", "100 to 600 °C": "self-limited growth", "625 °C": "no growth of Ru", "650 °C": "etching"}, "°C": [100, 150, 200, 250, 300, 350, 400], "Ru in a cycle": [1.2, 0.59, 3.1, 3.4, 4.2, 4.2, 3.9], "Ru from the precursor alone, with no sink for its carbon": [0.012, 0, 0, 0, 0, 0, 0], "Ru from the precursor alone, if its residues can form solids, and its carbon graphite, with no barrier": [0.063, 2.7, 32, 400, 3200, 17000, 55000], "still_changing_in_the_last_cycle": "125 to 175 °C", "C left in broken ligands by its first dose": [9.2, 11, 15, 15, 15, 14, 14], "at_75_°C_where_the_cycles_give_no_growth": {"left_on_each_nm2": {"O*": 6.8, "H*": 4.4, "CH3NCCH*": 3.0, "CHCNCH*": 0.84}, "most_limiting_step": "HCN* → HCN(g), in the dose and purge of Ru(Me-amd)2(CO)2. Its barrier on the bare face is 2.30 eV. Made ten times faster both ways, it raises the growth a few cycles later from 0.031 to 1.5, the most of 26 tried that pile up no residue. Over the last 20 of 200 more cycles the mean growth is 1.5 with that haste, and 0.031 without."}}, "RPBE": {"outcomes": {"50 to 325 °C": "no growth of Ru", "350 to 650 °C": "etching"}, "°C": [100, 150, 200, 250, 300, 350, 400], "Ru in a cycle": [0.018, 0, 0, 0.023, -0.098, -0.17, -0.45], "Ru from the precursor alone, with no sink for its carbon": [0, 0.0063, 0, 0, 0, 0, 0], "Ru from the precursor alone, if its residues can form solids, and its carbon graphite, with no barrier": [0, 0.0067, 0, 0, 0, 0, 0], "earlier_cycles_that_did_grow_where_the_last_doesn't,_if_ten_or_more": {"175 °C": 10, "200 °C": 12}, "C left in broken ligands by its first dose": [4.0, 4.0, 4.7, 4.1, 3.3, 2.6, 1.8], "at_325_°C_where_the_cycles_give_no_growth": {"left_on_each_nm2": {"O*": 4.1, "N*": 2.0}}}, "rev-vdW-DF2, if every adsorbate crowds every other": {"50 to 100 °C": "no growth of Ru, with solid RuO2 favoured", "125 to 225 °C": "no growth of Ru, with solid C favoured", "250 to 625 °C": "self-limited growth", "650 °C": "etching"}}, "one_simulated_cycle": {"about": "Cycle 99 of rev-vdW-DF2's simulation at 275 °C, on each nm². Only the largest amounts are given.", "doses": [{"dose": "Ru(Me-amd)2(CO)2", "gases_given_off_less_taken_up": {"H2(g)": 22, "HCN(g)": 13, "CO(g)": 5.6, "Ru(Me-amd)2(CO)2(g)": -3.3}, "left_after_its_purge": {"CCO*": 3.6, "CHC*": 1.6, "C*": 1.3, "C2*": 1.2, "O*": 0.74, "CH*": 0.15}}, {"dose": "O2", "gases_given_off_less_taken_up": {"O2(g)": -19, "CO2(g)": 14, "H2O(g)": 0.89, "H2(g)": 0.0077}, "left_after_its_purge": {"O*": 13}}, {"dose": "H2", "gases_given_off_less_taken_up": {"H2(g)": -10, "H2O(g)": 10}, "left_after_its_purge": {"O*": 3.3}}]}, "simulated_window_up_to_400_°C": {"rev-vdW-DF2": "150 to 400 °C", "r²SCAN+rVV10": "150 to 400 °C", "optB88-vdW": "100 to 400 °C", "RPBE": "none", "agreement": "The functionals disagree on whether there is one.", "rev-vdW-DF2, if every adsorbate crowds every other": "250 to 400 °C", "rev-vdW-DF2, if the steps whose tops weren't found have no barrier": "150 to 400 °C", "what the precursor's own deposition leaves of each window if its carbon can also become graphite with no barrier": {"rev-vdW-DF2": "none", "r²SCAN+rVV10": "150 °C", "optB88-vdW": "100 °C"}, "caveat": "Within rev-vdW-DF2's window, a long dose of the precursor by itself favours solid C. It might go on decomposing on that solid, which the model can't show, so a real window may end far lower.", "solids_within_a_cycle": "At 275 °C rev-vdW-DF2 favours solid C after Ru(Me-amd)2(CO)2, by 0.75 eV an atom; and RuO2 after O2, by 0.70 eV an atom. The model keeps such atoms on top, for another dose to remove, so a real film may be less pure, or that solid.", "self-limited growth, without the window's other conditions": {"rev-vdW-DF2": "100 to 400 °C", "r²SCAN+rVV10": "125 to 400 °C", "optB88-vdW": "100 to 400 °C", "RPBE": "none"}}}